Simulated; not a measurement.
{"formula": "C14H24Ag2F4O4S4", "space_group": "P-1", "property": "Seebeck coefficient against doping and temperature", "of": {"carriers": "holes"}, "method": {"name": "Boltzmann equation at a constant relaxation time, on HSE06's bands with spin–orbit coupling, as our own script fitted them to its levels and r²SCAN's", "program": "The DFT code and BoltzTraP2 26.3.1", "known_error": "In our only tests with gaps over 1 eV in r²SCAN, on three oxides and TiCoSb, whose gaps reach 2.2 eV, it fell short of all 14 measured coefficients, typically by a third. Our checks add no k-points between the lines that a note describes, so a value can occasionally be off by several times what they show, above all where many bands cross near an edge, as in a supercell."}, "notes": ["Each mass is that of one parabolic band with as many holes and the same conductivity or Seebeck coefficient.", "While one sign of carrier conducts, the coefficient depends on how the relaxation time changes with energy, and not on its length. The second set of values has scattering in proportion to the density of states, which in doped crystals missed measurements by more, nearly always falling short, and sometimes had the wrong sign.", "The highest power factor is sought among the dopings of 10¹⁷ to 10²¹ per cm³ that give the coefficient the carriers' own sign, and leave the Fermi level within 0.5 eV of the gap.", "Doping only moves the Fermi level in the static crystal's bands, which is crude at 10²¹ per cm³. Phonon drag and polarons are left out, and whether the crystal can be so doped or so heated isn't calculated.", "The remaining notes are on the crystal's structure and ground state.", "r²SCAN+rVV10 puts Cu's and Ag's filled d levels too high, so such a compound's gap is typically 0.6 to 1.1 eV too narrow, and can close."], "caution": "Some of these results are doubtful; see the notes after them.", "values": {"net_doping_per_cm3": [1e+18, 1e+19, 1e+20, 1e+21], "seebeck_coefficient_microvolt_per_K": {"300 K": [662, 464, 267, 73], "600 K": [712, 513, 315, 113], "900 K": [737, 538, 339, 137]}, "seebeck_coefficient_with_scattering_by_density_of_states_microvolt_per_K": {"300 K": [639, 441, 246, 59], "600 K": [698, 500, 302, 105], "900 K": [730, 531, 333, 134]}, "seebeck_coefficient_by_axis_microvolt_per_K": {"best conducting": {"300 K": [657, 458, 261, 66], "600 K": [706, 508, 309, 109], "900 K": [734, 536, 337, 136]}, "second": {"300 K": [676, 477, 280, 84], "600 K": [721, 523, 324, 119], "900 K": [740, 542, 343, 138]}, "third": {"300 K": [622, 423, 227, 43], "600 K": [687, 488, 290, 102], "900 K": [726, 528, 330, 138]}}, "conductivity_over_relaxation_time_1e18_per_ohm_m_s": {"300 K": [0.0066, 0.066, 0.64, 5.4], "600 K": [0.0051, 0.051, 0.5, 4.1], "900 K": [0.004, 0.04, 0.39, 3.3]}, "conductivity_over_relaxation_time_by_axis_1e18_per_ohm_m_s": {"best conducting": {"300 K": [0.012, 0.12, 1.1, 8.9], "600 K": [0.0086, 0.086, 0.84, 6.7], "900 K": [0.0066, 0.066, 0.65, 5.4]}, "second": {"300 K": [0.0073, 0.073, 0.73, 6.8], "600 K": [0.0062, 0.062, 0.61, 5.4], "900 K": [0.0051, 0.05, 0.5, 4.3]}, "third": {"300 K": [0.00072, 0.0071, 0.066, 0.37], "600 K": [0.00042, 0.0042, 0.04, 0.28], "900 K": [0.0003, 0.003, 0.03, 0.24]}}, "fermi_level_below_the_valence_band_top_eV": {"300 K": [-0.14, -0.08, -0.02, 0.08], "600 K": [-0.33, -0.21, -0.09, 0.06], "900 K": [-0.54, -0.36, -0.18, 0.03]}, "conductivity_mass_in_electron_masses": {"300 K": [4.3, 4.3, 4.4, 5.3], "600 K": [5.6, 5.6, 5.7, 6.8], "900 K": [7.1, 7.1, 7.2, 8.4]}, "seebeck_mass_in_electron_masses": {"300 K": [3.7, 3.7, 3.6, 2.5], "600 K": [2.7, 2.7, 2.7, 2.1], "900 K": [2.2, 2.2, 2.2, 1.8]}, "highest_power_factor_over_relaxation_time_1e10_W_per_m_K2_s": {"300 K": 5.6, "600 K": 7.1, "900 K": 7.2}, "doping_at_that_power_factor_per_cm3": {"300 K": 3e+20, "600 K": 4e+20, "900 K": 5e+20}, "seebeck_coefficient_at_that_power_factor_microvolt_per_K": {"300 K": 179, "600 K": 191, "900 K": 195}, "gap_of_these_bands_eV": 4.84}, "structure": {"cell": {"a": 7.442, "b": 8.129, "c": 9.93, "alpha": 112.13, "beta": 107.23, "gamma": 94.25}, "sites": [["Ag", "2i", 0.0719, 0.1918, 0.0263], ["H", "2i", 0.0418, 0.5222, 0.3462], ["H", "2i", 0.0369, 0.3195, 0.3782], ["H", "2i", 0.1404, 0.6375, 0.1857], ["H", "2i", 0.2103, 0.5216, 0.5174], ["H", "2i", 0.2736, 0.5335, 0.0685], ["H", "2i", 0.3187, 0.7692, 0.8075], ["H", "2i", 0.2863, 0.5892, 0.8662], ["H", "2i", 0.3717, 0.9284, 0.3123], ["H", "2i", 0.4308, 0.6792, 0.424], ["H", "2i", 0.4554, 0.4374, 0.7046], ["H", "2i", 0.5146, 0.7454, 0.9488], ["H", "2i", 0.464, 0.1729, 0.7728], ["C", "2i", 0.1048, 0.0271, 0.5566], ["C", "2i", 0.1215, 0.1232, 0.7292], ["C", "2i", 0.1281, 0.4415, 0.3943], ["C", "2i", 0.2862, 0.6346, 0.1831], ["C", "2i", 0.3583, 0.7286, 0.9034], ["C", "2i", 0.3837, 0.8213, 0.2101], ["C", "2i", 0.4045, 0.5787, 0.3062], ["O", "2i", 0.0977, 0.0163, 0.7896], ["O", "2i", 0.1507, 0.2914, 0.7874], ["S", "2i", 0.2878, 0.8875, 0.0527], ["S", "2i", 0.2933, 0.3646, 0.2941], ["F", "2i", 0.1772, 0.8729, 0.5305], ["F", "2i", 0.2082, 0.1357, 0.5179]], "relaxed_in": "r²SCAN+rVV10", "starting_structure": "a measured one from the Crystallography Open Database"}, "ground_state": {"method": "r²SCAN+rVV10", "program": "dft", "energy_above_hull_meV_per_atom": 183, "magnetic_order": "none"}, "notes_on_the_results": {"notes": ["The bands are r²SCAN's, corrected by a fit to HSE06's own levels at 36 k-points. Near the edges the fit misses a point that is left out of it by about 2 meV, on average.", "The bands have a gap of 4.84 eV, against a gap of 3.78 eV in r²SCAN with spin–orbit coupling.", "Within 0.3 eV of their top, the valence bands have maxima at the zone-boundary point k = (0, 0.5, −0.5) (one valley) and at Γ (one valley, 0.17 eV lower). Here k is in the reciprocal axes of the conventional cell. Valleys with a barrier of under 15 meV between them count as one. Where two bands cross, the interpolation can make the crossing look like a valley.", "The sums count the calculated bands' states within 1.2 eV of the band edges, with BoltzTraP2's limit on the Fermi function's argument (fd._FD_XMAX) set to 60. For the second set, our script finds the mean squared velocity at each energy in bins of 0.005 meV, on up to eight randomly shifted k-meshes.", "BoltzTraP2 interpolated the bands from 242 k-points that symmetry leaves distinct, and misses further points near the edges by about 1 meV. The crystal's lattice planes lie up to 8.6 Å apart, so each k-point near a band edge was put on a line of 16 across the zone, at right angles to those planes. As a check, the sums were repeated with lines of half as many, and with a Fourier series that is smoother from one line to the next, each time with other random shifts. That changes the given tables of Seebeck coefficients and conductivities by 1% or less, with a coefficient's size taken as at least 86 μV/K and at most 500.", "The values without an axis are for grains of all orientations side by side. In so low a symmetry the axes are the conductivity's principal ones, which are found anew at each doping and temperature. It can conduct under 5% as well along the third as it does at best, so the coefficient there is of little use.", "The remaining notes are on the crystal's structure and ground state.", "Its volume ends 6% smaller than in the measured structure from which it began. The calculation leaves out thermal and zero-point expansion."]}, "run_times": {"this_property": ["r²SCAN single point, 2 runs (52 atoms): 10 s (3×3×3 k-mesh) and 32 s (96 k-points) on 16 vCPUs (AMD EPYC).", "r²SCAN single point with band energies, 2 runs (52 atoms, 3×3×3 k-mesh): 17 s (bands at 44 k-points) and 30 s (bands at 93 k-points) on 16 vCPUs (AMD EPYC).", "r²SCAN+SOC single point with band energies, 4 runs (52 atoms, 3×3×3 k-mesh): from 18 s (bands at 6 k-points) to 70 s (bands at 50 k-points) on 16 vCPUs, summing to 3.0 min.", "Gaussian-process model of a hybrid's correction to the bands, 3 runs: 1 to 2 s each on 4 vCPUs (AMD EPYC), summing to 5 s.", "HSE06+SOC single point with band energies, 3 runs (52 atoms, 8 k-points, light settings): from 2.5 min (bands at 9 k-points) to 3.2 min (bands at 12 k-points) on 32 vCPUs (Intel Xeon), summing to 8.8 min.", "r²SCAN+SOC single point with band energies, 3 runs (52 atoms, 3×3×3 k-mesh): from 2.8 min (bands at 64 k-points) to 3.6 min (bands at 63 k-points) on 16 vCPUs (Intel Xeon), summing to 10 min.", "BoltzTraP2, band interpolation and Boltzmann transport, 3 runs (52 atoms, 11 bands): from 12 s (122 irreducible k-points) to 15 s (242 irreducible k-points) on 4 vCPUs (AMD EPYC), summing to 41 s.", "BoltzTraP2, band interpolation and search for valleys (52 atoms, 11 bands, 57 irreducible k-points): 2 s on 4 vCPUs (AMD EPYC).", "Together these used 8.6 vCPU-hours."]}}